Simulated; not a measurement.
{"material": "amorphous SiO₂/largely crystalline HfO₂ with an oxide layer of 75% Zr and 25% Sr", "family": "dipole layers between amorphous silica and largely crystalline hafnia", "design": {"dopant": "Sr", "codopant": "Zr", "share": 75}, "added_cations_1e14_per_cm2": {"Sr": 1.81, "Zr": 5.44}, "method": "Learned potentials made this structure. NEP89 quenched the two films, and PET-MAD relaxed them, and then, with every mass set to 25 u, melted the middle of the stack at 5000 K, held it at 3200 K for 4.5 ps, cooled it to 1400 K in 9 ps and then to 100 K, and relaxed it. r²SCAN at 500 eV (PAW, Γ point, dipole correction) then relaxed it for up to 12 steps, towards 0.12 eV/Å. Atoms tagged 0 stayed where the potentials put them, and those tagged 2 moved as one body. The undoped stacks' and crystalline oxides' values were calculated beforehand in the DFT code, with the same PAW files. A threshold shift is the vacuum step of a blank, which is the same stack with a layer of HfO₂, less this stack's.", "check_against_measurements": "This method missed its check: for six elements, differences between mean shifts were 0.32 V off, where 0.25 was allowed and predicting no change gives 0.44. That supports a large change's direction, and not its size. The other quantities are unchecked. Measured with Sr alone, in other stacks: the most negative of five caps of unknown dose (Kirsch et al., Applied Physics Letters, 2008), whose shifts were 0.25 to 0.6 V in size (Sivasubramani et al., VLSI Symposium 2007). No measured shift was compared for Zr.", "limits": "There is no silicon channel, gate metal or fixed charge, and the layer was put at the interface by hand. The potentials have no explicit long-range electrostatics. PET-MAD's energies favour large dipoles more than r²SCAN's do, so it probably exaggerates differences between layers. The slab's free faces can set its gap. The melt's height is fixed by an assumed volume for each oxide, which the added thickness mostly repeats.", "note": "This is one small glass. Its step scatters from glass to glass by 0.6 to 1.2 V, depending on the layer, so only the mean of many is a prediction. A state's shares are as the DFT code divides it among the atoms, and another division would give other shares.", "zero_of_the_shifts": "The blank only adds HfO₂ to HfO₂, which should shift nothing, yet its vacuum step lies 0.26 ± 0.05 V from that of the stack with no layer, for an unknown cause. So the zero of these shifts is unsure by about that much, and those from the blank were mostly more negative than the measured ones.", "threshold_shift_of_all_cells_V": {"mean": -0.429, "standard_error": 0.064, "cells": 127, "mean_from_the_stack_with_no_layer": -0.161}, "r2SCAN": {"vacuum_step_hafnia_less_silica_eV": -1.471, "slab_gap_eV": 4.142, "highest_filled_state_shares": {"O": 0.96, "Si": 0.01, "Hf": 0.03, "Zr": 0.01, "Sr": 0.0}, "lowest_empty_state_shares": {"O": 0.47, "Si": 0.0, "Hf": 0.48, "Zr": 0.05, "Sr": 0.0}, "threshold_shift_V": 1.017, "largest_force_left_eV_per_angstrom": 0.085, "dopants": {"Sr": {"effective_coordination_number": 5.72, "oxygen_bond_angstrom": 2.552, "share_of_its_oxygens_on_Si": 0.23, "share_of_its_oxygens_on_Hf": 0.92}, "Zr": {"effective_coordination_number": 5.11, "oxygen_bond_angstrom": 2.063, "share_of_its_oxygens_on_Si": 0.39, "share_of_its_oxygens_on_Hf": 0.57}}, "Si_O_Si_bridges": 40, "oxygens_on_one_Si": 16, "O_O_bonds": 0}, "structure_from_the_learned_potentials": {"cell_angstrom": [10.5, 10.5, 30.0], "elements": "O O Si Si Si O O O Si O O Si O O Si O Si O Si Si O O O O O Si O Si O O O O Si O Si Si O O Si O O O O Si O O O O O O Si O O Si O O O O O O Si O Si O Si Si O O O Si Si O O O O O O O Hf O O Hf O Hf O Hf Hf O Hf O Hf Hf O O Hf O O O Hf O O O O O O Hf O O Hf O O Hf O O Hf O Hf O Hf O Hf Hf Hf O Hf O Hf O O O Hf O O O O O O O O O Hf O O Hf O O O Zr O O Zr Sr O Zr O Zr Sr O O Zr O Zr O O O O", "tags": "1110001110011001101110100001111000000010001001111010111100111110101110002211112111212211122112112221222112211121111121111221221112121211221111121111111111111111111111", "positions_angstrom": [[5.371, 9.805, 11.237], [9.481, 0.322, 11.251], [0.258, 5.806, 11.276], [5.177, 0.056, 7.203], [10.236, 8.836, 7.589], [8.065, 0.122, 8.903], [2.898, 9.546, 10.336], [0.13, 0.387, 13.626], [6.286, 2.869, 11.669], [1.141, 4.42, 7.983], [4.697, 5.555, 6.023], [8.967, 3.774, 12.397], [5.719, 2.369, 13.092], [2.021, 5.082, 5.618], [1.091, 3.98, 6.417], [1.272, 5.858, 12.513], [3.894, 9.281, 11.619], [6.965, 6.523, 7.166], [8.99, 9.915, 10.031], [4.75, 4.772, 9.787], [1.056, 6.149, 9.878], [5.476, 10.496, 8.766], [7.928, 6.627, 9.561], [4.266, 1.364, 6.804], [8.49, 2.088, 7.174], [3.159, 6.142, 6.149], [2.283, 10.496, 5.833], [5.455, 0.583, 10.238], [10.013, 4.336, 11.273], [1.581, 1.256, 10.991], [5.004, 6.202, 10.504], [9.384, 10.019, 6.793], [2.674, 8.983, 6.347], [4.204, 9.258, 6.924], [2.622, 1.268, 6.817], [8.585, 3.684, 6.83], [8.774, 4.814, 8.01], [2.877, 6.382, 7.736], [2.601, 0.66, 9.922], [6.706, 0.15, 6.597], [2.934, 7.616, 5.465], [1.292, 8.655, 7.178], [4.159, 7.775, 12.318], [8.154, 0.487, 7.324], [1.854, 2.555, 6.238], [8.023, 8.868, 10.765], [3.166, 4.584, 9.576], [3.317, 10.095, 12.91], [7.484, 3.954, 11.757], [9.471, 7.399, 7.397], [0.137, 4.915, 17.629], [7.084, 4.106, 6.239], [5.064, 5.424, 13.181], [9.224, 0.639, 12.838], [6.627, 1.569, 10.733], [6.888, 6.992, 12.078], [10.009, 3.853, 5.984], [5.543, 4.683, 8.386], [3.385, 2.027, 14.0], [9.56, 6.889, 11.551], [8.09, 7.296, 11.016], [5.144, 3.662, 10.856], [0.269, 7.977, 15.284], [2.164, 1.002, 8.376], [5.318, 6.539, 12.055], [2.068, 5.464, 8.799], [8.954, 2.236, 12.843], [4.028, 1.367, 10.279], [0.983, 3.058, 13.372], [8.352, 6.4, 8.029], [6.032, 5.204, 6.913], [10.206, 9.215, 9.17], [9.406, 3.414, 22.891], [1.901, 10.274, 22.272], [6.89, 2.051, 21.897], [10.012, 1.851, 20.943], [5.396, 8.73, 17.628], [9.99, 3.873, 18.75], [3.343, 8.674, 22.72], [9.469, 7.206, 19.664], [7.561, 4.527, 20.87], [9.703, 8.694, 18.293], [9.985, 8.758, 24.535], [5.769, 3.75, 21.404], [1.931, 1.679, 24.197], [3.112, 1.638, 22.534], [3.653, 8.44, 14.496], [4.994, 5.792, 21.591], [7.471, 9.157, 15.054], [4.16, 3.456, 22.686], [8.718, 1.495, 22.686], [0.771, 0.136, 20.401], [2.227, 0.258, 18.939], [6.842, 4.83, 23.431], [5.903, 0.166, 21.719], [5.252, 2.576, 15.627], [9.797, 7.108, 22.65], [7.244, 7.821, 24.462], [5.968, 6.694, 23.51], [9.146, 4.702, 13.741], [9.912, 10.249, 22.396], [1.536, 3.63, 22.397], [2.012, 8.726, 24.35], [4.582, 1.509, 20.904], [9.908, 0.054, 18.891], [0.658, 7.0, 24.11], [1.755, 6.89, 22.412], [2.036, 1.825, 20.836], [5.355, 7.581, 20.409], [2.348, 5.208, 20.618], [1.924, 5.105, 24.42], [3.471, 1.76, 19.213], [2.123, 3.229, 18.741], [3.626, 10.122, 15.587], [6.44, 10.396, 17.974], [4.872, 1.274, 17.94], [8.751, 5.318, 22.652], [4.766, 3.711, 19.589], [0.711, 3.431, 20.44], [0.545, 8.435, 16.872], [0.866, 6.736, 20.51], [3.055, 5.251, 22.711], [0.543, 3.462, 24.091], [4.2, 6.713, 18.869], [8.414, 8.617, 23.057], [9.927, 1.497, 24.379], [4.978, 0.705, 14.589], [10.138, 5.148, 20.998], [7.376, 1.777, 18.196], [7.411, 10.411, 23.055], [3.347, 4.92, 18.656], [9.948, 5.288, 24.432], [0.905, 8.64, 19.861], [5.428, 8.466, 22.273], [7.463, 7.063, 21.991], [6.234, 9.69, 20.026], [3.973, 6.841, 23.772], [4.339, 0.098, 22.958], [8.098, 9.285, 17.243], [3.438, 8.291, 20.773], [6.209, 3.146, 17.293], [4.563, 4.712, 17.08], [2.818, 4.736, 14.876], [0.719, 10.347, 23.985], [9.351, 5.94, 17.445], [7.135, 6.905, 15.662], [1.666, 8.231, 14.54], [8.486, 5.357, 15.586], [5.616, 9.191, 14.17], [7.992, 10.413, 13.564], [4.392, 3.792, 14.279], [9.458, 1.894, 17.031], [6.825, 7.062, 19.126], [1.756, 1.315, 12.967], [1.339, 5.811, 18.332], [1.001, 4.823, 14.212], [2.909, 8.757, 17.803], [10.439, 6.381, 15.199], [4.103, 7.214, 15.943], [5.642, 6.719, 17.193], [7.795, 3.536, 16.002], [8.205, 5.613, 19.31], [6.937, 4.986, 17.849], [0.234, 4.067, 16.262], [6.558, 0.308, 15.906], [9.394, 8.65, 14.849]]}, "structure_after_r2SCAN": {"cell_angstrom": [10.5, 10.5, 30.0], "elements": "O O Si Si Si O O O Si O O Si O O Si O Si O Si Si O O O O O Si O Si O O O O Si O Si Si O O Si O O O O Si O O O O O O Si O O Si O O O O O O Si O Si O Si Si O O O Si Si O O O O O O O Hf O O Hf O Hf O Hf Hf O Hf O Hf Hf O O Hf O O O Hf O O O O O O Hf O O Hf O O Hf O O Hf O Hf O Hf O Hf Hf Hf O Hf O Hf O O O Hf O O O O O O O O O Hf O O Hf O O O Zr O O Zr Sr O Zr O Zr Sr O O Zr O Zr O O O O", "tags": "1110001110011001101110100001111000000010001001111010111100111110101110002211112111212211122112112221222112211121111121111221221112121211221111121111111111111111111111", "positions_angstrom": [[5.484, 10.191, 11.269], [9.593, 0.517, 11.133], [0.375, 5.949, 11.273], [5.177, 0.056, 7.203], [10.236, 8.836, 7.589], [8.065, 0.122, 8.903], [3.021, 9.807, 10.365], [0.36, 0.558, 13.462], [6.446, 3.05, 11.608], [1.141, 4.42, 7.983], [4.697, 5.555, 6.023], [9.122, 3.975, 12.456], [5.951, 2.444, 13.013], [2.021, 5.082, 5.618], [1.091, 3.98, 6.417], [1.441, 6.062, 12.466], [4.037, 9.575, 11.623], [6.965, 6.523, 7.166], [9.051, 10.0, 10.023], [4.765, 4.89, 9.795], [1.088, 6.237, 9.831], [5.476, 10.496, 8.766], [7.987, 6.716, 9.557], [4.266, 1.364, 6.804], [8.49, 2.088, 7.174], [3.159, 6.142, 6.149], [2.283, 10.496, 5.833], [5.552, 0.831, 10.12], [10.183, 4.464, 11.319], [1.767, 1.577, 10.998], [4.982, 6.375, 10.431], [9.384, 10.019, 6.793], [2.674, 8.983, 6.347], [4.204, 9.258, 6.924], [2.622, 1.268, 6.817], [8.585, 3.684, 6.83], [8.774, 4.814, 8.01], [2.877, 6.382, 7.736], [2.706, 0.888, 9.904], [6.706, 0.15, 6.597], [2.934, 7.616, 5.465], [1.292, 8.655, 7.178], [4.348, 8.073, 12.277], [8.154, 0.487, 7.324], [1.854, 2.555, 6.238], [8.129, 8.983, 10.841], [3.183, 4.632, 9.615], [3.44, 10.359, 12.912], [7.642, 4.125, 11.785], [9.471, 7.399, 7.397], [0.47, 5.408, 17.638], [7.084, 4.106, 6.239], [5.1, 5.705, 13.123], [9.43, 0.833, 12.735], [6.73, 1.867, 10.51], [6.959, 7.094, 12.009], [10.009, 3.853, 5.984], [5.543, 4.683, 8.386], [3.619, 2.297, 13.987], [9.65, 6.994, 11.548], [8.189, 7.401, 10.998], [5.234, 3.901, 10.962], [0.539, 8.331, 15.294], [2.164, 1.002, 8.376], [5.374, 6.764, 11.957], [2.068, 5.464, 8.799], [9.172, 2.426, 12.847], [4.142, 1.647, 10.069], [1.175, 3.292, 13.545], [8.352, 6.4, 8.029], [6.032, 5.204, 6.913], [10.206, 9.215, 9.17], [9.779, 3.952, 22.876], [2.273, 10.812, 22.258], [7.241, 2.594, 21.906], [10.364, 2.366, 20.922], [5.676, 9.189, 17.796], [10.306, 4.402, 18.776], [3.716, 9.212, 22.706], [9.791, 7.678, 19.646], [7.942, 5.058, 20.85], [10.046, 9.187, 18.299], [10.358, 9.296, 24.521], [6.153, 4.32, 21.419], [2.304, 2.217, 24.183], [3.485, 2.176, 22.52], [3.924, 8.818, 14.512], [5.37, 6.352, 21.593], [7.745, 9.505, 15.065], [4.533, 3.994, 22.672], [9.09, 2.033, 22.672], [1.139, 0.652, 20.384], [2.617, 0.739, 18.962], [7.214, 5.368, 23.417], [6.274, 0.701, 21.72], [5.559, 3.034, 15.541], [10.17, 7.646, 22.635], [7.616, 8.359, 24.448], [6.341, 7.232, 23.496], [9.327, 4.945, 13.769], [10.284, 10.787, 22.381], [1.909, 4.168, 22.383], [2.385, 9.264, 24.336], [4.928, 1.976, 20.873], [10.316, 0.57, 18.836], [1.03, 7.538, 24.096], [2.127, 7.428, 22.398], [2.396, 2.358, 20.83], [5.702, 8.181, 20.345], [2.705, 5.74, 20.617], [2.296, 5.643, 24.406], [3.828, 2.267, 19.201], [2.449, 3.723, 18.741], [3.88, 10.493, 15.573], [6.766, 10.864, 17.978], [5.214, 1.791, 17.898], [9.124, 5.856, 22.637], [5.091, 4.233, 19.652], [1.066, 3.942, 20.441], [0.851, 8.786, 16.882], [1.204, 7.236, 20.519], [3.427, 5.788, 22.697], [0.916, 4.0, 24.077], [4.51, 7.193, 18.893], [8.786, 9.155, 23.043], [10.3, 2.035, 24.364], [5.298, 1.072, 14.57], [10.521, 5.659, 21.026], [7.704, 2.244, 18.171], [7.783, 10.949, 23.04], [3.679, 5.413, 18.686], [10.32, 5.826, 24.417], [1.204, 9.149, 19.899], [5.8, 9.004, 22.259], [7.846, 7.607, 21.993], [6.675, 10.198, 20.046], [4.346, 7.379, 23.758], [4.712, 0.636, 22.944], [8.4, 9.72, 17.312], [3.799, 8.88, 20.751], [6.544, 3.584, 17.203], [4.939, 5.171, 17.146], [3.018, 5.045, 14.939], [1.092, 10.885, 23.97], [9.705, 6.44, 17.414], [7.417, 7.354, 15.647], [1.942, 8.516, 14.549], [8.74, 5.751, 15.63], [5.86, 9.573, 14.158], [8.204, 10.606, 13.466], [4.512, 4.084, 14.196], [9.814, 2.365, 17.048], [7.123, 7.459, 19.11], [1.96, 1.583, 12.966], [1.674, 6.294, 18.331], [1.203, 5.126, 14.221], [3.217, 9.23, 17.788], [10.617, 6.758, 15.101], [4.415, 7.652, 16.001], [5.943, 7.142, 17.218], [8.14, 3.866, 15.96], [8.551, 6.088, 19.249], [7.374, 5.458, 17.67], [0.526, 4.516, 16.299], [6.855, 0.678, 15.901], [9.689, 9.094, 14.941]]}, "run_times": ["melt and quench of 2 cells with the learned potential PET-MAD, 64 runs (166 atoms): 2,000 to 5,212 s each on 4 vCPUs (AMD EPYC, Intel Xeon).", "r²SCAN relaxation, 128 runs (166 atoms): 101 to 847 s each on 16 vCPUs (AMD EPYC, Intel Xeon).", "HSE06 single point, 4 runs (166 atoms): 490 to 643 s each on 16 vCPUs (AMD EPYC)."]}